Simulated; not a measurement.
{"material": "amorphous Ta₈₄Zr₁₆ oxide", "nominal_atomic_percent": {"O": 70.76, "Ta": 24.56, "Zr": 4.68}, "how_its_cells_were_made": "The learned potential PET-MAD-S 1.6 cooled 6 melts of about 98 atoms (starting temperature 4200 to 4500 K) at 92 to 99 K/ps, with its pressure corrected to DFT's, to 45% of their starting temperature, and then to 300 K in a few ps. VASP, in r²SCAN+rVV10 without spin, then relaxed each glass's atoms and volume at 0 K. Springs kept the hot anions from pairing. So fast a quench leaves more disorder than a real glass has, and the composition may really crystallise or unmix.", "cell": "Number 4 of 6. One cell's values scatter about the glass's.", "atoms_in_the_cell": {"O": 70, "Ta": 24, "Zr": 5}, "structure": {"method": "A learned potential's quench, last relaxed in r²SCAN+rVV10 by our DFT code.", "cubic_cell_side_angstrom": 11.024, "positions_angstrom": {"O": [[7.27, 2.74, 0.65], [9.66, 4.07, 10.88], [0.14, 4.15, 6.51], [2.39, 1.39, 3.23], [9.44, 0.17, 1.09], [2.06, 4.59, 10.74], [8.16, 7.53, 7.68], [0.78, 10.64, 1.86], [5.55, 3.24, 2.95], [0.91, 6.22, 1.31], [3.44, 10.15, 10.15], [7.35, 0.1, 6.8], [5.38, 1.67, 7.85], [5.86, 0.46, 10.0], [8.34, 7.66, 10.22], [7.19, 5.45, 11.0], [10.41, 0.25, 3.85], [10.8, 6.81, 6.58], [3.67, 1.77, 0.43], [1.72, 8.39, 0.41], [3.17, 4.67, 6.79], [7.22, 1.09, 4.31], [9.2, 2.36, 5.6], [3.58, 10.09, 1.71], [10.76, 6.47, 9.97], [2.77, 4.3, 2.59], [10.48, 2.72, 8.36], [9.67, 2.4, 2.38], [8.83, 5.06, 8.42], [7.66, 9.87, 9.09], [7.96, 4.13, 3.15], [1.79, 6.04, 4.85], [9.33, 9.19, 5.85], [8.81, 4.82, 5.57], [0.34, 2.74, 4.14], [4.62, 4.19, 8.77], [5.25, 9.04, 4.9], [4.01, 2.28, 5.59], [3.49, 6.63, 10.05], [2.44, 2.31, 8.21], [4.64, 4.21, 0.69], [2.2, 9.71, 4.14], [8.62, 0.85, 9.93], [1.76, 5.75, 8.5], [3.01, 7.46, 2.67], [4.72, 5.72, 4.42], [6.28, 3.65, 5.59], [6.01, 8.03, 10.73], [7.86, 2.54, 8.02], [1.05, 2.48, 1.13], [10.69, 4.98, 3.43], [6.45, 5.95, 2.32], [4.79, 0.5, 4.08], [1.11, 0.24, 9.08], [8.31, 9.95, 3.66], [5.67, 6.62, 8.27], [5.98, 0.03, 1.62], [1.44, 1.25, 6.01], [10.59, 9.55, 10.18], [9.41, 7.15, 4.0], [6.33, 8.44, 2.37], [1.64, 8.2, 8.87], [7.21, 6.97, 5.36], [3.32, 10.28, 6.65], [5.61, 9.23, 7.9], [10.2, 0.35, 7.05], [3.47, 7.26, 6.89], [9.06, 6.42, 1.28], [8.57, 8.97, 1.24], [0.08, 8.44, 2.63]], "Ta": [[7.15, 7.41, 1.07], [0.61, 1.36, 7.68], [1.2, 5.6, 6.67], [3.89, 5.88, 8.34], [10.45, 6.56, 2.49], [6.34, 4.23, 1.35], [9.86, 9.96, 2.54], [2.13, 9.2, 2.36], [3.96, 2.92, 7.46], [8.9, 9.95, 10.56], [6.81, 8.02, 8.86], [1.59, 6.56, 10.49], [4.42, 8.84, 6.52], [4.6, 0.16, 0.31], [9.03, 7.41, 5.92], [7.02, 0.85, 8.46], [9.59, 3.56, 4.05], [9.07, 5.69, 10.17], [2.76, 3.42, 0.91], [1.63, 9.62, 9.91], [9.2, 3.59, 7.21], [3.12, 5.86, 3.6], [5.71, 2.22, 4.48], [0.63, 1.53, 2.75]], "Zr": [[9.13, 2.24, 0.43], [8.89, 0.16, 5.5], [6.78, 5.32, 4.47], [6.24, 10.17, 3.4], [2.91, 0.44, 4.98]]}}, "density": {"method": "The volume that VASP's r²SCAN+rVV10 gave after the learned potential's quench.", "known_error": "It was 4% from the measured density (root mean square) in 45 oxide glasses and dense films.", "g_per_cm3": 7.34}, "thermal_conductivity": {"method": "Calculated by the harmonic theory of Allen and Feldman, in r²SCAN+rVV10 without spin, by our plane-wave PAW DFT code. That relaxed the cell's atoms again at its volume, to 0.003 eV/Å, and found its force constants by perturbation theory, at 500 eV and Γ. They were interpolated to 4×4×4 wavevectors, with the long-ranged forces of the Born charges. A mode's diffusivity sums its couplings to the others by the heat flux, and we gave that sum's delta function a Gaussian's standard deviation of 1.1 meV, which is four spacings of the lower half of the modes. The modes have Bose–Einstein statistics, and the structure is frozen at every temperature. Anharmonicity, the long free paths of sound waves, any electrons' heat and a film's interfaces are left out.", "known_error": "It usually reads low, and it failed its check on films. For about 55 bulk oxide glasses at room temperature, it gave a median 0.8 of the measured value, and 0.65 to 1.1 for eight in ten. About a quarter of those were measured as diffusivities, which we multiplied by our own heat capacities. For 19 oxide and nitride films the median was 0.8 too, but that range was 0.5 to 1.6, and it predicted the changes between one laboratory's films no better than assuming none. In–Zn and In–Ga–Zn oxides read 0.45 to 0.75, and no oxide of Hf or Zr could be checked. Other temperatures are nearly unchecked, and the cold values can be much lower still, as Si₃N₄'s was at 100 K.", "at_300_k_w_per_m_k": 0.726, "along_x_y_and_z_at_300_k_w_per_m_k": [0.715, 0.755, 0.708], "by_temperature_w_per_m_k": {"100 K": 0.387, "150 K": 0.517, "200 K": 0.609, "250 K": 0.676, "300 K": 0.726, "400 K": 0.792, "500 K": 0.831, "600 K": 0.855}}, "dielectric_response": {"method": "Perturbation theory in r²SCAN+rVV10 by our DFT code, on a shifted 2×2×2 mesh, with the ions' part from the harmonic modes at Γ. One soft mode can dominate that part in a cell.", "known_error": "These weren't themselves checked against measurements. In 356 oxide cells both constants were a median 2% above those of a method in VASP, whose static constant erred by about 25% against measured oxides. That one was 1.6 to 1.8 times too high for five of nine films with much La or Zr, and only 0.4 to 0.6 of the four highest measured constants, those of Nb₂O₅, SrTa₂O₆, LaLuO₃ and a bismuth borate.", "electronic_dielectric_constant": 4.39, "static_dielectric_constant": 17.9, "mean_born_charges_e": {"O": -2.48, "Ta": 6.08, "Zr": 5.61}}, "run_times": ["r²SCAN+rVV10 relaxation, perturbation theory with a field and Allen–Feldman sums in our DFT code (99 atoms): 615 s on 16 vCPUs (AMD EPYC)."]}